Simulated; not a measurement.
{"formula": "Li4Ni3Ti3Sn2O16", "space_group": "P1", "property": "relaxed structure and formation energy", "method": {"name": "r²SCAN+U (U = 2.4 eV on Ni and 1.4 eV on Ti)", "program": "dft", "known_error": "On oxides and halides with a U in our tests, it missed measured formation enthalpies by 0.03 eV per atom and volumes by 1% on average. Its competing phases and elements may have used any of our builds. Put on one zero, their energies agreed within 0.13 meV per atom in nine of ten, but about one magnetic run in fifty ended in another state."}, "notes": ["DFT took every step of the relaxation. No distortion of lower symmetry was looked for, except any that an order of spins or orbitals brings, so the crystal may be unstable against one.", "The values with spin–orbit coupling rest on a further run, with no atom moved and the spins started along c. All the others leave it out.", "The hull is built from a list of measured and predicted phases of these elements, in the same method. Most of those were relaxed by a learned potential and then loosely by DFT, which in a few left the potential's cell as it was.", "The energies of the metals with a U, and of O₂, F₂ and Cl₂, each have a shift that is fitted to measured formation enthalpies.", "A label such as Li1 counts that element's sites, in the structure's order.", "In our tests on oxides of divalent Mn or Ni, the gap in r²SCAN with a U was mostly too narrow, by up to 1.8 eV.", "r²SCAN+U can choose the wrong magnetic order, or give one to a crystal that really has none."], "caution": "Some of these results are doubtful; see the notes after them.", "values": {"formation_energy_eV_per_atom": -2.244, "energy_above_hull_meV_per_atom": 32, "band_gap_eV": 0.51, "gap_is_direct": false, "least_direct_gap_eV": 0.63, "density_g_per_cm3": 4.85, "volume_Å3_per_atom": 10.29, "magnetic_order": "ferromagnetic", "kind_of_order_is_decided_in_this_method": false, "net_moment_μB_per_formula_unit": 4.0, "formation_energy_with_spin_orbit_eV_per_atom": -2.243, "band_gap_with_spin_orbit_eV": 0.51, "dimensions_of_bonding": 3, "is_polar": true, "nearest_neighbours_Å": {"Li–O": 1.78, "Ni–O": 1.85, "Ti–O": 1.92, "Sn–O": 2.02}, "neighbours": {"Li1 and Li2": "4 O at 1.78 to 2.05 Å [LiO₄, with angles of 92 to 128°]", "Li3 and Li4": "4 O at 1.92 to 2.03 Å [LiO₄ tetrahedron, angles 103 to 115°]", "Ni1 and Ni2": "6 O at 1.85 to 2.14 Å [NiO₆ octahedron, uneven bonds, angles 77 to 102°]", "Ni3": "6 O at 2.02 to 2.08 Å [NiO₆ octahedron, angles 79 to 98°]", "Ti1, Ti2 and Ti3": "6 O at 1.92 to 2.04 Å [TiO₆ octahedron, angles 81 to 98°]", "Sn1 and Sn2": "6 O at 2.02 to 2.18 Å [SnO₆ octahedron, angles 75 to 97°]", "O1 and O4": "2 Ni at 1.93 to 1.98 Å, 1 Li at 1.89 to 1.98 Å and 1 Sn at 2.04 to 2.11 Å", "O2, O3, O6, O8, O9, O12 and O13": "1 Li at 1.90 to 1.98 Å, 1 Ti at 1.93 to 2.04 Å, 1 Sn at 2.02 to 2.15 Å and 1 Ni at 1.90 to 2.10 Å", "O5 and O16": "2 Ni at 1.85 to 2.09 Å, 1 Ti at 1.94 Å and 1 Li at 1.78 to 1.99 Å", "O7": "1 Li at 1.92 Å, 1 Ti at 1.93 Å, 1 Sn at 2.10 Å and 1 Ni at 2.14 Å", "O10 and O14": "2 Ti at 1.98 to 2.04 Å, 1 Li at 1.98 to 2.05 Å and 1 Sn at 2.09 to 2.18 Å", "O11": "2 Ti at 1.94 and 1.95 Å, 1 Li at 2.03 Å and 1 Ni at 2.05 Å", "O15": "1 Li at 1.79 Å, 2 Ti at 1.92 and 1.93 Å and 1 Ni at 2.02 Å"}, "shortest_distances_of_other_pairs_Å": {"Li–Ni": 2.7, "Li–Ti": 2.74, "Ni–Ti": 2.86, "Ni–Ni": 2.89, "Ti–Ti": 2.91, "Ni–Sn": 3.09, "Ti–Sn": 3.15, "Li–Sn": 3.3, "Li–Li": 3.44}, "lowest_mixture_of_other_formulas": [{"formula": "Li2TiO3", "space_group": "C2/c", "share_of_atoms": 0.429, "formation_energy_eV_per_atom": -2.877, "structure_is_from": "the Materials Project"}, {"formula": "Ni15Ti4O24", "space_group": "P-3m1", "share_of_atoms": 0.279, "formation_energy_eV_per_atom": -1.794, "structure_is_from": "the Materials Project"}, {"formula": "SnO2", "space_group": "P4_2/mnm", "share_of_atoms": 0.214, "formation_energy_eV_per_atom": -1.968, "structure_is_from": "the Materials Project"}, {"formula": "NiTiO3", "space_group": "R-3", "share_of_atoms": 0.049, "formation_energy_eV_per_atom": -2.482, "structure_is_from": "the Materials Project"}, {"formula": "O2", "share_of_atoms": 0.029}], "energy_above_that_mixture_meV_per_atom": 32}, "structure": {"cell": {"a": 5.855, "b": 5.893, "c": 9.626, "alpha": 89.74, "beta": 89.64, "gamma": 60.19}, "sites": [["Li", "1a", 0, 0, 0], ["Li", "1a", 0.0067, 0.9998, 0.4978], ["Li", "1a", 0.3286, 0.3307, 0.9055], ["Li", "1a", 0.6584, 0.6718, 0.3985], ["Ni", "1a", 0.1647, 0.1696, 0.217], ["Ni", "1a", 0.1626, 0.6615, 0.2206], ["Ni", "1a", 0.3336, 0.8339, 0.7185], ["Ti", "1a", 0.6552, 0.1675, 0.2201], ["Ti", "1a", 0.8149, 0.3442, 0.7217], ["Ti", "1a", 0.8211, 0.8343, 0.7199], ["Sn", "1a", 0.3121, 0.3433, 0.4935], ["Sn", "1a", 0.6525, 0.6723, 0.9997], ["O", "1a", 0.0289, 0.4821, 0.3333], ["O", "1a", 0.1408, 0.177, 0.6046], ["O", "1a", 0.141, 0.6838, 0.602], ["O", "1a", 0.3072, 0.8452, 0.1098], ["O", "1a", 0.3361, 0.3087, 0.1116], ["O", "1a", 0.4617, 0.4978, 0.3379], ["O", "1a", 0.4979, 0.0362, 0.3506], ["O", "1a", 0.5189, 0.5097, 0.8477], ["O", "1a", 0.5245, 0.966, 0.8499], ["O", "1a", 0.6599, 0.1719, 0.6077], ["O", "1a", 0.6801, 0.6598, 0.6086], ["O", "1a", 0.8148, 0.3266, 0.1016], ["O", "1a", 0.8417, 0.8333, 0.111], ["O", "1a", 0.9593, 0.5207, 0.8408], ["O", "1a", 0.9795, 0.0101, 0.8139], ["O", "1a", 0.991, 0.0269, 0.3135]], "relaxed_in": "r²SCAN+U (U = 2.4 eV on Ni and 1.4 eV on Ti)", "before_relaxation": {"source": "a calculated one from the Materials Project", "space_group": "P1", "cell": {"a": 5.919, "b": 5.955, "c": 9.758, "alpha": 89.6, "beta": 89.49, "gamma": 60.31}, "sites": [["Li", "1a", 0, 0, 0], ["Li", "1a", 0.0102, 0.9973, 0.4982], ["Li", "1a", 0.3322, 0.3276, 0.9045], ["Li", "1a", 0.664, 0.6679, 0.3982], ["Ni", "1a", 0.168, 0.1685, 0.2169], ["Ni", "1a", 0.1682, 0.6594, 0.2211], ["Ni", "1a", 0.34, 0.8292, 0.7187], ["Ti", "1a", 0.6585, 0.1627, 0.2205], ["Ti", "1a", 0.8212, 0.3404, 0.7221], ["Ti", "1a", 0.827, 0.8297, 0.7199], ["Sn", "1a", 0.3176, 0.3403, 0.4941], ["Sn", "1a", 0.6559, 0.6694, 0.9998], ["O", "1a", 0.0335, 0.4812, 0.3349], ["O", "1a", 0.1473, 0.1728, 0.6062], ["O", "1a", 0.1472, 0.6799, 0.6042], ["O", "1a", 0.3101, 0.8436, 0.1092], ["O", "1a", 0.3415, 0.3074, 0.1122], ["O", "1a", 0.4697, 0.4925, 0.3392], ["O", "1a", 0.501, 0.0339, 0.3498], ["O", "1a", 0.5264, 0.5039, 0.8472], ["O", "1a", 0.5303, 0.9616, 0.8491], ["O", "1a", 0.6658, 0.1677, 0.6087], ["O", "1a", 0.6884, 0.6546, 0.6091], ["O", "1a", 0.8178, 0.325, 0.1035], ["O", "1a", 0.8422, 0.8329, 0.1116], ["O", "1a", 0.964, 0.5174, 0.8405], ["O", "1a", 0.9855, 0.0058, 0.8129], ["O", "1a", 0.9934, 0.025, 0.313]]}}, "notes_on_the_results": {"notes": ["Through its 4 O, each Li shares edges with 0 to 2 Ni and 0 to 2 Ti, and corners with 1 to 5 Ni, 1 to 5 Ti and 3 Sn. Through their 6 O, Ni1 and Ni2 each share edges with 1 Li, 2 Ni, 2 Ti and 1 Sn, and corners with 4 Li and 2 Sn. Through its 6 O, Ni3 shares edges with 1 Li, 4 Ti and 1 Sn, and corners with 4 Li and 2 Sn. Through its 6 O, Ti1 shares edges with 1 Li, 4 Ni and 1 Sn, and corners with 4 Li and 2 Sn. Through their 6 O, Ti2 and Ti3 each share edges with 1 Li, 2 Ni, 2 Ti and 1 Sn, and corners with 4 Li and 2 Sn. Through its 6 O, Sn1 shares edges with 2 Ni and 1 Ti, and corners with 6 Li, 2 Ni and 4 Ti. Through its 6 O, Sn2 shares edges with 1 Ni and 2 Ti, and corners with 6 Li, 4 Ni and 2 Ti.", "Started from a learned potential's guess instead, DFT ends with 4 of the 28 atoms over 0.15 Å from the places that are given, by up to 0.19 Å for O. That is 10 meV higher for all 28 atoms together, though on another k-mesh.", "The formation energy is relative to bcc Li, Ni's fitted energy, Ti's fitted energy, grey Sn and O₂'s fitted energy.", "No other structure of this formula was found to lie lower.", "The magnetic order is undecided, since the lowest states are too close to rank with confidence.", "Occupations of the d shells' natural orbitals, out of 1 for each spin, with U = 2.4 eV on Ni and 1.4 eV on Ti: Ni1, majority 1.00 × 2, 0.99 × 2, 0.61 and minority 1.00 × 2, 0.99, 0.35, 0.22; Ni2, majority 1.00 × 3, 0.99, 0.64 and minority 1.00 × 3, 0.33, 0.23; Ni3, majority 1.00 × 2, 0.99 × 3 and minority 1.00, 0.99 × 2, 0.17, 0.15; Ti1, majority 0.31, 0.29, 0.17, 0.16, 0.15 and minority 0.31, 0.29, 0.16, 0.15, 0.14. Other sites are left out.", "The electrons with a U may settle in several states, and this is the lowest that a search found in this cell.", "The band gap is indirect, from the zone-boundary point k = (0.5, 0.5, 0.5) to a point near k = (0.49, 0.15, 0.2). Both edges of the gap belong to the majority spin. The least direct gap within one spin lies at the zone-boundary point k = (0.5, 0.5, 0). Here k is in the reciprocal axes of the conventional cell."]}, "run_times": {"relaxation_and_ground_state": ["The learned potential PET-OMat, first guess at the structure, which DFT may not use (28 atoms): 8 s on 4 vCPUs (AMD EPYC).", "r²SCAN+U single point, 71 runs: from 14 s (28 atoms, 72 k-points, spin-polarised, light settings) to 4.8 min (56 atoms, 84 k-points, spin-polarised) on 16 vCPUs, summing to 80 min.", "r²SCAN+U search for the lowest filling of the orbitals, 6 runs (28 atoms, 12 k-points, spin-polarised, light settings): 79 s to 3.9 min each on 4 vCPUs (Intel Xeon), summing to 17 min.", "r²SCAN+U relaxation, 12 runs (spin-polarised): from 1.7 min (28 atoms, 168 k-points, 2 steps) to 9.2 min (56 atoms, 40 k-points, 11 steps) on 16 vCPUs (Intel Xeon), summing to 43 min.", "r²SCAN+U single point with band energies, 4 runs (28 atoms, spin-polarised): from 48 s (60 k-points, bands at 15 k-points) to 2.3 min (168 k-points, bands at 30 k-points) on 16 vCPUs, summing to 6.4 min.", "r²SCAN+U+SOC single point with band energies (28 atoms, 60 k-points, bands at 15 k-points): 2.3 min on 16 vCPUs (Intel Xeon).", "Together these used 36 vCPU-hours."]}}